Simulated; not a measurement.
{"material": "amorphous Al₀.₆Sc₀.₄O₀.₉₁N₀.₃₉ on monolayer WSe₂", "family": "amorphous insulators on monolayer channels", "design": {"channel": "WSe2", "host": "Al", "guest": "Sc", "share": 0.4, "nitrogen": 0.3}, "what": "one periodic stack of amorphous Al₀.₆Sc₀.₄O₀.₉₁N₀.₃₉ and monolayer WSe₂, with two interfaces", "formula": "Al36Sc24W12H8N24O58Se24", "method": "A stack is periodic, with one perfect trigonal prismatic sheet of 12 formula units between the two faces of a film of the insulator. The film was melted and quenched alone by the learned potential PET-MAD, with every mass set to 25 u, and four hydrogens on each face, which extra anions balance (two H₂O in an oxide). Restraints kept it within 21 Å, the anions apart, and each hydrogen on an anion near its face. That potential, with D3's dispersion, laid the sheet on the film and set the stack's height. Then r²SCAN+rVV10 relaxed its atoms for up to about eight steps at Γ, and r²SCAN at one other k-point lined up the sheet and the film's middle by the potentials at their atoms. The insulator's edges are medians over 6 cells of the glass alone, which PET-MAD quenched and r²SCAN relaxed. They are from PBE0 with 1/ε∞ of exact exchange, in one snapshot of PET-MAD's zero-point and 300 K vibrations. The sheet is cut from the 2H crystal, as r²SCAN+rVV10 relaxes that. Its edges are the free sheet's in HSE06, each moved as spin–orbit coupling moves r²SCAN's. The code is our DFT code, but for the crystal, the spin–orbit shifts and the glass's ε∞, which are VASP's.", "check_against_measurements": {"summary": "This method failed its check, against 20 barriers for holes by photoemission on MoS₂ and WS₂ of one or more layers. A change of insulator was 1.31 eV off (root mean square), where 0.5 was allowed and predicting no change gives 1.28. The values were 1.0 eV off, and the worst, one each of TiO₂ and ZnO, 2.5 eV. Three changes of channel on silica were 0.95 eV off, against 0.57. Six conduction edges by internal photoemission were from 0.4 eV too low to 1.4 eV too high. These figures are from before hydrogen was tethered to the anions in the melt. The channel's gap, which the barrier for electrons subtracts, is unchecked, as are the density, the permittivity and the bonds.", "properties": {}}, "caveats": ["The barriers rest on the dipoles of the film's faces, which the potential and the assumed amount of hydrogen set, and the standard errors leave that out. The potential feels no long-range field, and nothing keeps a film unpolarised. So a stack's barriers are for the film's middle, between faces whose own can differ by 2 eV. An insulator that is grown on a sheet may meet it quite differently, and its screening of the sheet's gap isn't included.", "A stack has a gap if r²SCAN gives it over 0.3 eV at its one k-point. The others are averaged in, and the mean is unsound if they are the majority.", "By our own rule, a cell is partly crystallised if its cations' strongest Bragg peak is over half a perfect crystal's. Glassy ones have 0.15 to 0.4 of it, and some lie between.", "The hybrid's gaps of these glasses can miss those of real films by about 2 eV either way. Silica's is 9.9 eV against a measured 8.9 (Afanas'ev and Stesmans, 2000).", "The quick quench leaves defects in some films, such as molecules of water, or silicon with under four anions."], "this_stack": {"electron_barrier_ev": 1.532, "hole_barrier_ev": 1.547, "r2scan_gap_at_one_k_point_ev": 1.853}, "mean_of_all_stacks": {"electron_barrier_ev": 1.585, "hole_barrier_ev": 1.494, "percent_with_a_gap": 100.0}, "partly_crystallised": false, "strongest_bragg_peak_of_the_cations": 0.158, "closest_pair_across_without_hydrogen": {"atoms": "Se–O", "angstrom": 2.98}, "hydrogens_on_no_anion": 0, "oxygens_with_two_or_more_hydrogens": 0, "quench_ps": 13.8, "structure_from_learned_potential": {"lattice_angstrom": [[11.424, 0.0, 0.0], [-5.712, 9.894, 0.0], [0.0, 0.0, 24.799]], "sites_fractional": [["W", 0.1614, 0.6662, 0.0609], ["Se", 0.8306, 0.3352, 0.9947], ["Se", 0.8297, 0.3359, 0.1296], ["W", 0.3292, 0.0011, 0.0615], ["Se", 0.9959, 0.6674, 0.9937], ["Se", 0.9964, 0.6677, 0.1284], ["W", 0.1641, 0.1681, 0.0621], ["Se", 0.8313, 0.836, 0.9944], ["Se", 0.8319, 0.8337, 0.1279], ["W", 0.328, 0.4994, 0.0607], ["Se", 0.998, 0.169, 0.9955], ["Se", 0.9983, 0.1691, 0.1299], ["W", 0.4951, 0.834, 0.0613], ["Se", 0.1614, 0.4995, 0.9938], ["Se", 0.1638, 0.5018, 0.1287], ["W", 0.4965, 0.3344, 0.0614], ["Se", 0.1637, 0.002, 0.9943], ["Se", 0.1635, 0.0007, 0.1291], ["W", 0.6638, 0.6676, 0.0609], ["Se", 0.3296, 0.3333, 0.994], ["Se", 0.3307, 0.3355, 0.1287], ["W", 0.8334, 0.0027, 0.0625], ["Se", 0.4965, 0.668, 0.9939], ["Se", 0.4944, 0.6658, 0.1269], ["W", 0.6634, 0.1706, 0.0621], ["Se", 0.3282, 0.8334, 0.9945], ["Se", 0.3279, 0.833, 0.1277], ["W", 0.8296, 0.5015, 0.0615], ["Se", 0.4965, 0.1676, 0.9945], ["Se", 0.4953, 0.1679, 0.1289], ["W", 0.9981, 0.8347, 0.0612], ["Se", 0.6632, 0.501, 0.9941], ["Se", 0.6628, 0.5017, 0.1283], ["W", 0.9969, 0.3351, 0.0623], ["Se", 0.6673, 0.0035, 0.9968], ["Se", 0.6627, 0.0026, 0.1278], ["N", 0.9207, 0.7867, 0.8176], ["Al", 0.4566, 0.6527, 0.7661], ["O", 0.7422, 0.4275, 0.4024], ["Sc", 0.9963, 0.2532, 0.8168], ["N", 0.7466, 0.0213, 0.2864], ["O", 0.194, 0.7813, 0.4465], ["O", 0.1959, 0.6412, 0.8614], ["O", 0.7031, 0.0787, 0.4006], ["Al", 0.6797, 0.5044, 0.6367], ["O", 0.1165, 0.6182, 0.6633], ["N", 0.8292, 0.6364, 0.483], ["O", 0.6645, 0.8402, 0.2223], ["Al", 0.913, 0.5412, 0.3733], ["Sc", 0.5028, 0.2513, 0.5994], ["Al", 0.5639, 0.8781, 0.2704], ["O", 0.656, 0.2038, 0.5873], ["Sc", 0.1466, 0.54, 0.5967], ["Al", 0.0943, 0.0102, 0.4782], ["N", 0.3422, 0.8774, 0.6972], ["O", 0.9623, 0.1945, 0.3708], ["O", 0.2752, 0.114, 0.4578], ["O", 0.4382, 0.4932, 0.748], ["O", 0.5233, 0.632, 0.5262], ["Sc", 0.9992, 0.2681, 0.6887], ["O", 0.0003, 0.7852, 0.6666], ["Al", 0.5277, 0.4801, 0.5386], ["Al", 0.1053, 0.9001, 0.8029], ["Al", 0.1857, 0.0923, 0.2985], ["O", 0.7374, 0.2469, 0.323], ["O", 0.3973, 0.183, 0.764], ["O", 0.5334, 0.7806, 0.8123], ["O", 0.9584, 0.6031, 0.7543], ["O", 0.1986, 0.3228, 0.8077], ["Al", 0.8109, 0.3686, 0.5994], ["O", 0.8496, 0.3162, 0.6634], ["O", 0.9313, 0.0933, 0.8694], ["Al", 0.4703, 0.3415, 0.2977], ["Al", 0.4744, 0.9826, 0.648], ["N", 0.9679, 0.7266, 0.3763], ["O", 0.1809, 0.9737, 0.7377], ["O", 0.543, 0.7501, 0.7082], ["N", 0.8118, 0.8815, 0.7161], ["O", 0.5202, 0.7459, 0.3169], ["Sc", 0.2007, 0.9385, 0.6614], ["O", 0.3911, 0.9713, 0.5195], ["O", 0.693, 0.288, 0.7633], ["O", 0.2331, 0.7369, 0.3398], ["O", 0.4776, 0.2707, 0.3643], ["Al", 0.0339, 0.9829, 0.5728], ["Sc", 0.1838, 0.2366, 0.6123], ["Sc", 0.5816, 0.4715, 0.4059], ["Al", 0.8263, 0.6219, 0.7854], ["N", 0.229, 0.9694, 0.334], ["N", 0.34, 0.6154, 0.6313], ["Al", 0.6769, 0.7113, 0.6994], ["Al", 0.1563, 0.8107, 0.3818], ["Al", 0.3555, 0.9992, 0.761], ["N", 0.9989, 0.9924, 0.2977], ["O", 0.6094, 0.3662, 0.2604], ["N", 0.2825, 0.6175, 0.7579], ["O", 0.2075, 0.4506, 0.3495], ["Al", 0.9745, 0.6261, 0.6839], ["Al", 0.7688, 0.3556, 0.825], ["Sc", 0.8904, 0.9674, 0.7955], ["Sc", 0.6076, 0.044, 0.5359], ["Sc", 0.0865, 0.5564, 0.7989], ["O", 0.0805, 0.7774, 0.2637], ["N", 0.0929, 0.1349, 0.5294], ["N", 0.4232, 0.9047, 0.2553], ["Sc", 0.6186, 0.2047, 0.395], ["N", 0.659, 0.6936, 0.4107], ["Sc", 0.9842, 0.2771, 0.5268], ["Al", 0.2338, 0.4314, 0.7514], ["Sc", 0.2646, 0.3007, 0.4926], ["N", 0.7803, 0.7447, 0.295], ["O", 0.4986, 0.9947, 0.7903], ["Al", 0.852, 0.7527, 0.4265], ["Sc", 0.1999, 0.172, 0.7575], ["N", 0.9477, 0.9527, 0.4299], ["O", 0.2032, 0.6809, 0.5383], ["Sc", 0.3583, 0.791, 0.836], ["Al", 0.929, 0.8961, 0.6639], ["O", 0.5121, 0.9353, 0.8909], ["Al", 0.7985, 0.1408, 0.342], ["O", 0.7134, 0.5925, 0.7318], ["O", 0.4676, 0.4093, 0.471], ["O", 0.0975, 0.0447, 0.8181], ["O", 0.7215, 0.4793, 0.8248], ["O", 0.9014, 0.5179, 0.3025], ["Al", 0.2198, 0.8357, 0.5144], ["Sc", 0.893, 0.6974, 0.5561], ["Al", 0.4205, 0.0936, 0.473], ["O", 0.3198, 0.2252, 0.2674], ["Al", 0.081, 0.3672, 0.396], ["Sc", 0.4005, 0.4802, 0.6582], ["O", 0.5943, 0.217, 0.4789], ["Sc", 0.3336, 0.6359, 0.3535], ["O", 0.4295, 0.0507, 0.4067], ["Al", 0.6892, 0.2498, 0.6952], ["O", 0.6683, 0.213, 0.8695], ["N", 0.925, 0.4267, 0.5409], ["Sc", 0.6248, 0.9389, 0.7428], ["O", 0.5183, 0.4998, 0.3315], ["O", 0.382, 0.0604, 0.6228], ["O", 0.193, 0.1638, 0.3677], ["Sc", 0.1782, 0.5881, 0.4652], ["Al", 0.2648, 0.8603, 0.2894], ["O", 0.0524, 0.393, 0.749], ["N", 0.0918, 0.0436, 0.6415], ["Al", 0.6292, 0.6791, 0.3344], ["O", 0.605, 0.8757, 0.4869], ["Sc", 0.7708, 0.4343, 0.4936], ["O", 0.8518, 0.5405, 0.6331], ["N", 0.2162, 0.3228, 0.6908], ["O", 0.9866, 0.1398, 0.7494], ["N", 0.139, 0.3784, 0.4686], ["O", 0.3714, 0.6541, 0.4338], ["Sc", 0.5587, 0.3708, 0.7545], ["Al", 0.6208, 0.0501, 0.8412], ["Al", 0.3225, 0.1158, 0.3819], ["Al", 0.5364, 0.7076, 0.4613], ["O", 0.8689, 0.852, 0.5919], ["O", 0.6192, 0.0738, 0.69], ["O", 0.9319, 0.3888, 0.8376], ["Al", 0.9568, 0.7991, 0.3092], ["N", 0.5906, 0.3381, 0.6729], ["N", 0.0892, 0.8824, 0.5308], ["Sc", 0.5275, 0.732, 0.5953], ["N", 0.6088, 0.6172, 0.6355], ["Sc", 0.7762, 0.9937, 0.4517], ["Al", 0.015, 0.0662, 0.3691], ["Al", 0.8207, 0.9086, 0.2705], ["O", 0.8046, 0.1176, 0.5108], ["O", 0.2477, 0.8848, 0.8157], ["Al", 0.7512, 0.3825, 0.2866], ["N", 0.6624, 0.4458, 0.5628], ["N", 0.3739, 0.3514, 0.5778], ["O", 0.7519, 0.0517, 0.8031], ["O", 0.0164, 0.486, 0.4068], ["O", 0.0666, 0.3267, 0.6036], ["Al", 0.2899, 0.6957, 0.6901], ["O", 0.5396, 0.9155, 0.599], ["H", 0.447, 0.9759, 0.2261], ["H", 0.6329, 0.7487, 0.2106], ["H", 0.0374, 0.6791, 0.261], ["H", 0.7684, 0.0814, 0.2528], ["H", 0.0091, 0.0949, 0.8855], ["H", 0.5465, 0.9012, 0.9184], ["H", 0.9092, 0.7798, 0.8587], ["H", 0.6766, 0.2254, 0.9082]]}, "structure_after_r2scan": {"lattice_angstrom": [[11.424, 0.0, 0.0], [-5.712, 9.894, 0.0], [0.0, 0.0, 24.799]], "sites_fractional": [["W", 0.1662, 0.6942, 0.0593], ["Se", 0.8346, 0.363, 0.9932], ["Se", 0.8338, 0.3636, 0.1281], ["W", 0.3336, 0.0289, 0.0594], ["Se", 1.0, 0.6945, 0.9917], ["Se", 0.0009, 0.6957, 0.1269], ["W", 0.1681, 0.196, 0.0603], ["Se", 0.8348, 0.8637, 0.9925], ["Se", 0.8378, 0.862, 0.1265], ["W", 0.3316, 0.5271, 0.059], ["Se", 0.0014, 0.1969, 0.9935], ["Se", 0.0022, 0.1965, 0.1284], ["W", 0.5002, 0.8633, 0.0597], ["Se", 0.165, 0.5271, 0.9917], ["Se", 0.168, 0.5296, 0.1274], ["W", 0.5009, 0.3633, 0.0599], ["Se", 0.1678, 0.0302, 0.992], ["Se", 0.1678, 0.0284, 0.1273], ["W", 0.6679, 0.6958, 0.0596], ["Se", 0.3335, 0.3613, 0.9921], ["Se", 0.3345, 0.3632, 0.1274], ["W", 0.8361, 0.03, 0.061], ["Se", 0.5004, 0.6959, 0.9923], ["Se", 0.4972, 0.6933, 0.1254], ["W", 0.6677, 0.1969, 0.0607], ["Se", 0.3322, 0.8613, 0.9923], ["Se", 0.3321, 0.8616, 0.1264], ["W", 0.8333, 0.5296, 0.06], ["Se", 0.5016, 0.1963, 0.9927], ["Se", 0.4994, 0.1957, 0.1275], ["W", 0.0024, 0.8624, 0.0591], ["Se", 0.6674, 0.5294, 0.9922], ["Se", 0.6668, 0.5296, 0.1277], ["W", 0.001, 0.3628, 0.0607], ["Se", 0.6715, 0.0319, 0.9943], ["Se", 0.667, 0.0296, 0.1276], ["N", 0.9187, 0.778, 0.8185], ["Al", 0.4568, 0.6465, 0.7663], ["O", 0.7426, 0.4221, 0.403], ["Sc", 0.9966, 0.2475, 0.818], ["N", 0.7485, 0.0172, 0.2874], ["O", 0.1933, 0.7765, 0.447], ["O", 0.1945, 0.6322, 0.862], ["O", 0.7025, 0.0731, 0.401], ["Al", 0.6788, 0.4977, 0.6376], ["O", 0.1154, 0.6109, 0.664], ["N", 0.826, 0.6299, 0.4832], ["O", 0.6684, 0.8399, 0.2213], ["Al", 0.9136, 0.5361, 0.3736], ["Sc", 0.5025, 0.2442, 0.5995], ["Al", 0.5661, 0.875, 0.2702], ["O", 0.6562, 0.1984, 0.5873], ["Sc", 0.1461, 0.5329, 0.5969], ["Al", 0.093, 0.0027, 0.4792], ["N", 0.3408, 0.8703, 0.6979], ["O", 0.9622, 0.189, 0.372], ["O", 0.2745, 0.1067, 0.4587], ["O", 0.4349, 0.4858, 0.7486], ["O", 0.523, 0.6249, 0.5262], ["Sc", 0.0005, 0.2625, 0.69], ["O", 0.9991, 0.7784, 0.6672], ["Al", 0.5278, 0.4737, 0.5387], ["Al", 0.1034, 0.8915, 0.8036], ["Al", 0.1849, 0.0857, 0.2993], ["O", 0.7386, 0.2433, 0.3234], ["O", 0.3963, 0.1745, 0.7644], ["O", 0.5357, 0.774, 0.8123], ["O", 0.9546, 0.5946, 0.7546], ["O", 0.1974, 0.3155, 0.8087], ["Al", 0.8107, 0.3622, 0.6001], ["O", 0.8493, 0.3088, 0.6635], ["O", 0.9343, 0.0857, 0.8698], ["Al", 0.4692, 0.3361, 0.298], ["Al", 0.4732, 0.9755, 0.6488], ["N", 0.9673, 0.7215, 0.3766], ["O", 0.1786, 0.9658, 0.7382], ["O", 0.5412, 0.7437, 0.7082], ["N", 0.81, 0.8752, 0.7169], ["O", 0.5198, 0.7398, 0.3155], ["Sc", 0.1989, 0.9315, 0.6617], ["O", 0.3898, 0.9653, 0.5204], ["O", 0.6929, 0.2815, 0.7633], ["O", 0.2334, 0.7311, 0.3402], ["O", 0.4775, 0.2655, 0.3647], ["Al", 0.0316, 0.9757, 0.5736], ["Sc", 0.1827, 0.2303, 0.6125], ["Sc", 0.5818, 0.4657, 0.4061], ["Al", 0.8226, 0.6131, 0.7863], ["N", 0.2305, 0.9642, 0.3347], ["N", 0.3396, 0.6084, 0.6318], ["Al", 0.6753, 0.7047, 0.6999], ["Al", 0.156, 0.8049, 0.3819], ["Al", 0.3537, 0.9903, 0.7613], ["N", 0.9979, 0.9843, 0.2992], ["O", 0.6084, 0.3605, 0.2608], ["N", 0.2823, 0.6117, 0.7591], ["O", 0.207, 0.4445, 0.3502], ["Al", 0.9733, 0.6192, 0.6844], ["Al", 0.7644, 0.3457, 0.8261], ["Sc", 0.8893, 0.9603, 0.7965], ["Sc", 0.607, 0.0368, 0.5363], ["Sc", 0.0825, 0.5484, 0.7999], ["O", 0.0822, 0.7743, 0.2638], ["N", 0.0926, 0.1287, 0.5299], ["N", 0.4253, 0.9017, 0.2557], ["Sc", 0.618, 0.1988, 0.395], ["N", 0.6583, 0.6884, 0.4103], ["Sc", 0.9833, 0.2714, 0.5272], ["Al", 0.2348, 0.4251, 0.7528], ["Sc", 0.2643, 0.2934, 0.4927], ["N", 0.7784, 0.7375, 0.2939], ["O", 0.4962, 0.9847, 0.7908], ["Al", 0.8515, 0.7472, 0.4268], ["Sc", 0.1983, 0.1642, 0.7585], ["N", 0.946, 0.9465, 0.431], ["O", 0.2033, 0.6748, 0.5387], ["Sc", 0.3559, 0.7803, 0.8351], ["Al", 0.9278, 0.8899, 0.6646], ["O", 0.5116, 0.9209, 0.8916], ["Al", 0.7991, 0.1371, 0.3429], ["O", 0.7094, 0.5855, 0.733], ["O", 0.4683, 0.4019, 0.4712], ["O", 0.0969, 0.0365, 0.8189], ["O", 0.7169, 0.4693, 0.8255], ["O", 0.9006, 0.5136, 0.3029], ["Al", 0.2177, 0.8295, 0.5151], ["Sc", 0.8864, 0.6878, 0.5571], ["Al", 0.4202, 0.0866, 0.4734], ["O", 0.3179, 0.22, 0.2683], ["Al", 0.0811, 0.3619, 0.3969], ["Sc", 0.4002, 0.4736, 0.6584], ["O", 0.5934, 0.2115, 0.4792], ["Sc", 0.3343, 0.63, 0.3529], ["O", 0.4302, 0.0454, 0.4071], ["Al", 0.6889, 0.243, 0.6955], ["O", 0.6622, 0.2006, 0.8693], ["N", 0.9248, 0.4215, 0.5414], ["Sc", 0.6249, 0.9316, 0.743], ["O", 0.5164, 0.4941, 0.3318], ["O", 0.3821, 0.0548, 0.6239], ["O", 0.1923, 0.157, 0.3689], ["Sc", 0.1798, 0.5845, 0.4653], ["Al", 0.2662, 0.8557, 0.2898], ["O", 0.0528, 0.3864, 0.7506], ["N", 0.0908, 0.0373, 0.6422], ["Al", 0.6281, 0.673, 0.3338], ["O", 0.6048, 0.8691, 0.488], ["Sc", 0.7687, 0.4265, 0.4941], ["O", 0.8509, 0.5335, 0.6339], ["N", 0.2145, 0.3163, 0.6915], ["O", 0.9859, 0.1328, 0.7507], ["N", 0.1402, 0.3742, 0.4695], ["O", 0.3722, 0.6492, 0.4334], ["Sc", 0.5582, 0.363, 0.7552], ["Al", 0.6175, 0.0379, 0.842], ["Al", 0.3225, 0.11, 0.3825], ["Al", 0.5366, 0.7018, 0.4613], ["O", 0.8667, 0.8459, 0.5929], ["O", 0.6178, 0.0668, 0.6906], ["O", 0.9278, 0.38, 0.8382], ["Al", 0.9548, 0.7912, 0.309], ["N", 0.5901, 0.3314, 0.6732], ["N", 0.0863, 0.8746, 0.5321], ["Sc", 0.5275, 0.7262, 0.5951], ["N", 0.6074, 0.6103, 0.6361], ["Sc", 0.7762, 0.9877, 0.4521], ["Al", 0.0146, 0.06, 0.3701], ["Al", 0.8211, 0.9035, 0.2709], ["O", 0.8038, 0.1125, 0.5108], ["O", 0.2455, 0.8751, 0.8157], ["Al", 0.7503, 0.3781, 0.2873], ["N", 0.6637, 0.4417, 0.5635], ["N", 0.3741, 0.3456, 0.5783], ["O", 0.7504, 0.0435, 0.8042], ["O", 0.0165, 0.4803, 0.4071], ["O", 0.0665, 0.3207, 0.6039], ["Al", 0.2888, 0.6888, 0.6909], ["O", 0.5383, 0.909, 0.5998], ["H", 0.4513, 0.978, 0.2287], ["H", 0.6382, 0.7475, 0.2113], ["H", 0.0394, 0.6768, 0.2585], ["H", 0.772, 0.0769, 0.2537], ["H", 0.0144, 0.0853, 0.8823], ["H", 0.5467, 0.8738, 0.9122], ["H", 0.9066, 0.7738, 0.8595], ["H", 0.6226, 0.2054, 0.903]]}, "definitions": "The barrier for holes is the channel's valence edge less the insulator's, and that for electrons is the insulator's conduction edge less the channel's. By our own rule, the glass's valence edge passes over one filled level for every 20 anions, which in oxides usually puts it 0.2 to 0.7 eV under the highest, and with nitrogen can put it further. Its conduction edge passes over up to as many empty levels that are spread over fewer than ten atoms.", "run_times": ["r²SCAN and HSE06 on the channel in our DFT code, 2 runs (3 to 12 atoms): 24 to 45 s each on 16 vCPUs (AMD EPYC, Intel Xeon).", "melt, quench and vibrations of the glass with PET-MAD, 6 runs (120 atoms): 2,406 to 2,623 s each on 4 vCPUs (AMD EPYC).", "r²SCAN relaxation of the glass in our DFT code, 6 runs (120 atoms): 150 to 354 s each on 16 vCPUs (AMD EPYC).", "levels of the glass in our DFT code, once with HSE06 and twice with dielectric-dependent PBE0, 6 runs (120 atoms): 215 to 368 s each on 16 vCPUs (AMD EPYC, Intel Xeon).", "melt and quench of the film with PET-MAD, 16 runs (150 atoms): 1,250 to 2,654 s each on 4 vCPUs (AMD EPYC, Intel Xeon).", "relaxation of the sheet on the film with PET-MAD and D3, 16 runs (186 atoms): 527 to 788 s each on 4 vCPUs (AMD EPYC).", "r²SCAN+rVV10 relaxation of the stack in our DFT code, 16 runs (186 atoms): 102 to 157 s each on 16 vCPUs (AMD EPYC)."]}